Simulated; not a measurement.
{"formula": "SbO2H5Cl6", "space_group": "C2/c", "property": "Bader charges", "method": {"name": "r²SCAN+rVV10, with Bader's analysis of the density", "program": "our DFT code", "known_error": "In our tests on over 100 crystals, our DFT code's and VASP's mean charges of an element differed by 0.01 e in the median, and by about 0.3 e at most, in perchlorates, where our DFT code's match a calculation with all the electrons."}, "notes": ["A Bader charge is not an oxidation state: in a salt it's usually smaller, and in an alloy it also counts how the atoms share the space.", "Our own script averages the atoms' charges, and gives any maximum of the density on a bond between two like atoms of a non-metal or metalloid to those atoms.", "The values leave out spin–orbit coupling.", "The remaining notes are on the crystal's structure and ground state.", "In a crystal of molecules, the gap in r²SCAN+rVV10 was typically 35 to 45% narrower than by G₀W₀ in our tests."], "values": {"mean_charges_e": {"Sb": 2.36, "O": -1.2, "H": 0.64, "Cl": -0.53}, "mean_basin_volumes_Å3": {"Sb": 12.2, "O": 18.0, "H": 1.9, "Cl": 30.4}}, "structure": {"cell": {"a": 11.911, "b": 6.892, "c": 12.877, "beta": 114.69}, "sites": [["Sb", "4a", 0, 0, 0], ["O", "8f", 0.0922, 0.4878, 0.3381], ["H", "4e", 0, 0.4864, 0.25], ["H", "8f", 0.0827, 0.4178, 0.3999], ["H", "8f", 0.1157, 0.6209, 0.3651], ["Cl", "8f", 0.1148, 0.2913, 0.5767], ["Cl", "8f", 0.1309, 0.0663, 0.9037], ["Cl", "8f", 0.1356, 0.1792, 0.1605]], "relaxed_in": "r²SCAN+rVV10", "starting_structure": "a measured one from the Crystallography Open Database"}, "ground_state": {"method": "r²SCAN+rVV10", "program": "our DFT code", "energy_above_hull_meV_per_atom": 0, "magnetic_order": "none"}, "run_times": {"this_property": ["Our DFT code, r²SCAN+rVV10 single point with Bader charges (28 atoms, 96 k-points): 21 s on 16 vCPUs (AMD EPYC)."]}}